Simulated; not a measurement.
{"formula": "KNpMoO6", "space_group": "P-31c", "property": "relaxed structure and formation energy", "method": {"name": "r²SCAN", "program": "dft", "known_error": "On compounds of Pa to Cm in our tests, with or without rVV10, it missed over 50 measured formation enthalpies by 0.07 to 0.08 eV per atom and 147 volumes by 2.2% on average."}, "notes": ["A learned potential took the relaxation's first steps, and DFT finished it. No distortion of lower symmetry was looked for, except any that an order of spins or orbitals brings, so the crystal may be unstable against one.", "The hull is built from a list of measured and predicted phases of these elements, in the same method. Most of those were relaxed by a learned potential and then loosely by DFT, which in a few left the potential's cell as it was.", "In our tests the cohesive energies of 22 transition metals missed by 0.4 eV per atom on average, and a compound carries its elements' errors in proportion.", "In our tests the cohesive energies of Th to Cm missed by up to 1 eV per atom.", "The formation energy is relative to bcc K, α-Np, bcc Mo and O₂ molecules.", "Our list of phases has no other structure of this formula, so none was compared.", "A partly filled 5f shell has several states in r²SCAN, and a calculation can end in one that is up to 0.1 eV per atom above the lowest, with another gap and another ranking of the magnetic orders.", "The moments on neptunium are the spins alone, without the orbital moment, which opposes the spin and is usually as large or larger. The real moments on neptunium, and their order, may be quite different, or they may vanish.", "Neptunium has no stable isotope, so this crystal is radioactive.", "Without a U, r²SCAN can turn an insulating oxide or halide with moments into a metal.", "r²SCAN can give a metal moments that are too large, or that the real one lacks, and can choose the wrong order."], "caution": "Some of these results are doubtful; see the notes after them.", "values": {"formation_energy_eV_per_atom": -2.52, "energy_above_hull_meV_per_atom": 144, "cohesive_energy_eV_per_atom": 5.62, "band_gap_eV": 0.0, "states_at_fermi_level_per_eV_per_atom": 0.1, "unenhanced_sommerfeld_coefficient_mJ_per_K2_per_mol_of_atoms": 0.23, "density_g_per_cm3": 5.2, "volume_Å3_per_atom": 16.6, "magnetic_order": "ferromagnetic", "kind_of_order_is_decided_in_this_method": false, "net_moment_μB_per_formula_unit": 2.0, "formation_energy_with_spin_orbit_eV_per_atom": -2.548, "band_gap_with_spin_orbit_eV": 0.0, "states_at_fermi_level_with_spin_orbit_per_eV_per_atom": null, "dimensions_of_bonding": 3, "is_polar": false, "nearest_neighbours_Å": {"Mo–O": 1.95, "Np–O": 2.09, "K–O": 2.76}, "neighbours": {"K": "6 O at 2.76 Å [KO₆ octahedron, angles 82 to 98°]", "Np": "6 O at 2.09 Å [NpO₆ octahedron, angles 74 to 96°]", "Mo": "6 O at 1.95 Å [MoO₆ octahedron, angles 80 to 95°]", "O": "1 Mo at 1.95 Å, 1 Np at 2.09 Å and 1 K at 2.76 Å"}, "shortest_distances_of_other_pairs_Å": {"Np–Mo": 3.16}, "lowest_mixture_of_other_formulas": [{"formula": "K2Mo2O7", "space_group": "P-1", "share_of_atoms": 0.611, "formation_energy_eV_per_atom": -2.25, "structure_is_from": "the Materials Project"}, {"formula": "Np2O5", "space_group": "C2/c", "share_of_atoms": 0.389, "formation_energy_eV_per_atom": -3.315, "structure_is_from": "the Materials Project"}], "energy_above_that_mixture_meV_per_atom": 144}, "structure": {"cell": {"a": 5.475, "c": 11.511}, "sites": [["K", "2b", 0, 0, 0], ["Np", "2c", "1/3", "2/3", 0.25], ["Mo", "2d", "2/3", "1/3", 0.25], ["O", "12i", 0.019, 0.39, 0.6571]], "relaxed_in": "r²SCAN", "before_relaxation": {"source": "a calculated one from the Alexandria database", "space_group": "P-31c", "cell": {"a": 5.538, "c": 11.754}, "sites": [["K", "2b", 0, 0, 0], ["Np", "2c", "1/3", "2/3", 0.25], ["Mo", "2d", "2/3", "1/3", 0.25], ["O", "12i", 0.0102, 0.3838, 0.6583]]}}, "notes_on_the_results": {"notes": ["The values with spin–orbit coupling rest on a further run, with no atom moved and the spins started along c. All the others leave it out. With Pa to Cm we haven't tested the coupling's effect on the formation energy against measurement, and it can differ much between functionals and between programs. The states vary steeply with energy near the Fermi level, so their average can be far from the density at that level itself.", "The states at the Fermi level are averaged over about 0.1 eV. Its bands overlap so little that this average may be what gives it most of them, so they and the Sommerfeld coefficient are only rough.", "Through its 6 O, Np shares edges with 3 Mo. Through its 6 O, Mo shares edges with 3 Np. That count leaves out K.", "The magnetic order is undecided, since the lowest states are too close to rank with confidence.", "Any gap is under 0.05 eV, as the valence and conduction bands touch or nearly do. They are at most 0.01 eV apart. r²SCAN puts the filled 5f levels of neptunium too high and the empty ones too low, which can close a gap, and then makes its magnetic order unreliable.", "With spin–orbit coupling it has no gap, as the valence and conduction bands, of both spins together, overlap by at least 0.02 eV. Without it there is none, as they touch."]}, "run_times": {"relaxation_and_ground_state": ["The learned potential PET-OMat, first guess at the structure, which DFT may not use (18 atoms): 10 s on 4 vCPUs (Intel Xeon).", "r²SCAN single point, 5 runs (18 atoms): from 16 s (108 k-points, light settings) to 58 s (108 k-points, spin-polarised, light settings) on 4 vCPUs (Intel Xeon), summing to 3.5 min.", "r²SCAN single point, 12 runs (spin-polarised): from 12 s (18 atoms, 144 k-points, light settings) to 2.6 min (36 atoms, 54 k-points, light settings) on 16 vCPUs (Intel Xeon), summing to 15 min.", "r²SCAN single point (36 atoms, 72 k-points, spin-polarised, light settings): 2.2 min on 32 vCPUs (Intel Xeon).", "r²SCAN relaxation, 2 runs (18 atoms, spin-polarised): 43 s (196 k-points, 2 steps) and 62 s (75 k-points, 7 steps) on 16 vCPUs (Intel Xeon).", "r²SCAN single point with band energies, 4 runs (18 atoms, 405 k-points, spin-polarised): from 40 s (bands at 6 k-points) to 78 s (bands at 101 k-points) on 16 vCPUs (Intel Xeon), summing to 3.6 min.", "r²SCAN single point with density of states (18 atoms, 75 k-points, 600-point k-mesh for the density of states, spin-polarised): 34 s on 16 vCPUs (Intel Xeon).", "r²SCAN+SOC single point with density of states (18 atoms, 75 k-points, 600-point k-mesh for the density of states): 2.6 min on 16 vCPUs (Intel Xeon).", "r²SCAN+SOC single point with band energies (18 atoms, 75 k-points, bands at 17 k-points): 2.5 min on 16 vCPUs (Intel Xeon).", "Together these used 8.2 vCPU-hours."]}}